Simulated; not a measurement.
{"formula": "Rb2CdO2", "space_group": "Pbcn", "property": "elastic stiffness", "method": {"name": "r²SCAN, from the stresses under strains of about 1% with the atoms relaxed, at 0 K", "program": "dft", "known_error": "In our tests of r²SCAN on semiconductors and insulators without moments, the bulk modulus was typically 6% from the measured one (167 crystals), and the shear modulus 4%, mostly too high (57)."}, "notes": ["The constants are the independent ones, in Voigt's notation, with x along a and y in the plane of a and b.", "The first three moduli are a polycrystal's, as Hill's means of Reuss's and Voigt's bounds, and they give the sound speeds and the Debye temperature. The hydrostatic bulk modulus is a single crystal's, in the limit of zero pressure. The minimum conductivity is Cahill's estimate of what vibrations alone would carry in the same solid fully disordered, at high temperature, and isn't the crystal's.", "An elastically stable crystal can still have unstable vibrations.", "The remaining notes are on the crystal's structure and ground state.", "The gap of an oxide of Zn, Cd, In or tetravalent Sn in r²SCAN is often half the real one."], "caution": "The crystal's structure or ground state is in some doubt; see the notes after the results.", "values": {"bulk_modulus_GPa": 43.2, "shear_modulus_GPa": 14.2, "young_modulus_GPa": 38.4, "poisson_ratio": 0.35, "elastically_stable": true, "elastic_constants_GPa": {"C11": 56.3, "C12": 33.9, "C13": 32.3, "C22": 55.0, "C23": 32.0, "C33": 87.6, "C44": 20.6, "C55": 7.1, "C66": 16.3}, "density_g_per_cm3": 4.94, "hydrostatic_bulk_modulus_GPa": 42.4, "bulk_modulus_bounds_GPa": [42.4, 43.9], "shear_modulus_bounds_GPa": [12.9, 15.5], "universal_anisotropy_index": 1.0, "bulk_over_shear_modulus": 3.04, "young_moduli_along_x_y_z_GPa": [33.1, 32.3, 64.5], "linear_compressibilities_along_x_y_z_per_TPa": [9.28, 9.92, 4.37], "longitudinal_sound_speed_km_per_s": 3.54, "transverse_sound_speed_km_per_s": 1.7, "mean_sound_speed_km_per_s": 1.91, "debye_temperature_K": 205, "minimum_lattice_thermal_conductivity_W_per_m_K": 0.5}, "structure": {"cell": {"a": 10.598, "b": 6.373, "c": 6.272}, "sites": [["Rb", "8d", 0.1556, 0.1103, 0.0991], ["Cd", "4c", 0, 0.5356, 0.25], ["O", "8d", 0.0959, 0.3112, 0.4825]], "relaxed_in": "r²SCAN", "starting_structure": "a calculated one from the Materials Project"}, "ground_state": {"method": "r²SCAN", "program": "dft", "energy_above_hull_meV_per_atom": 0, "magnetic_order": "none"}, "notes_on_the_results": {"notes": ["The remaining notes are on the crystal's structure and ground state.", "Learned potentials relaxed some other structures of this formula and put them higher, and DFT didn't calculate them, so one may still be lower."]}, "run_times": {"this_property": ["r²SCAN relaxation in a fixed cell for the elastic constants, 6 runs (20 atoms, 48 k-points): from 32 s (2 steps) to 70 s (4 steps) on 4 vCPUs, summing to 5.3 min.", "r²SCAN relaxation in a fixed cell for the elastic constants (20 atoms, 48 k-points, 4 steps): 43 s on 16 vCPUs (Intel Xeon).", "Together these used 33 vCPU-minutes."]}}